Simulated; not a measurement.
{"formula": "SrZn2Al5", "space_group": "Immm", "property": "Bader charges", "method": {"name": "r²SCAN, with Bader's analysis of the density", "program": "our DFT code", "known_error": "In our tests on over 100 crystals, our DFT code's and VASP's mean charges of an element differed by 0.01 e in the median, and by about 0.3 e at most, in perchlorates, where our DFT code's match a calculation with all the electrons."}, "notes": ["Sites are numbered by element in the order of the structure's list, and are given only where an element's atoms differ by 0.05 e or more.", "A Bader charge is not an oxidation state: in a salt it's usually smaller, and in an alloy it also counts how the atoms share the space.", "Our own script averages the atoms' charges, and gives any maximum of the density on a bond between two like atoms of a non-metal or metalloid to those atoms.", "Electrons between the atoms, as in an electride, count as an atom's unless the density has a maximum there."], "values": {"mean_charges_e": {"Sr": 1.33, "Zn": -1.55, "Al": 0.35}, "charges_of_unlike_sites_e": {"Al1": 0.26, "Al2": 0.38}, "mean_basin_volumes_Å3": {"Sr": 19.2, "Zn": 24.4, "Al": 16.9}}, "structure": {"cell": {"a": 4.171, "b": 7.317, "c": 10.003}, "sites": [["Sr", "2a", 0, 0, 0], ["Zn", "4j", 0.5, 0, 0.247], ["Al", "2d", 0.5, 0, 0.5], ["Al", "8l", 0, 0.1833, 0.3578]], "relaxed_in": "r²SCAN", "starting_structure": "a calculated one from the Alexandria database"}, "ground_state": {"method": "r²SCAN", "program": "our DFT code", "energy_above_hull_meV_per_atom": 41, "magnetic_order": "none"}, "run_times": {"this_property": ["Our DFT code, r²SCAN single point with Bader charges (8 atoms, 576 k-points): 48 s on 4 vCPUs (AMD EPYC)."]}}